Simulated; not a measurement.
{"formula": "SrV2SbO8", "space_group": "C2/m", "property": "orbital make-up of the electronic states", "method": {"name": "r²SCAN+U (U = 1 eV on V), with Löwdin's projections of the states", "program": "our DFT code", "known_error": "In our tests on eleven compounds of Cr to Ni, VASP's U, which acts on other orbitals than our DFT code's, gave the d states 1 to 9 points more of the valence edge, in one made the lowest empty state another band's, and moved the d states' centre up by up to 0.4 eV and the anion's p down by up to 0.6 in the five where those were compared, while another choice of orbitals often changes a share by 10 to 60% of itself."}, "notes": ["Our DFT code projects the states on free atoms' orbitals, made orthogonal by Löwdin's method, and our own script averages over energy, so counts and shares are approximate.", "A shell's centre is the mean energy of the middle 80% of its filled states, over all its element's atoms, and its marks are the means around their 10% and 90% points. Its count includes its share of the bonds, so a formally empty shell has one too.", "What a shell has below the lowest energy that is counted, as in the 2s bands of N, O and F, is left out, so its count can be short.", "Energies are from the Fermi level, and states are counted down to −12 eV, or −17 for Sb 5s. A shell may have gaps between its marks, so its centre is a mean and needn't be a level. Weight in a distant band can pull a mark far out, and the centre too.", "The U lowers the filled states of the shell that it acts on and raises the empty ones, so these figures depend on its size.", "Densities of states are of both spins, and are converged to about 5%, except beside narrow peaks and in dips. Those at the Fermi level are averaged over about 0.1 eV, so beside a steep edge they take in its tail.", "The rest of the states lies in shells that aren't named, such as most elements' outer s, or in no orbital, as between the atoms. Most metals' empty p shells aren't projected on, so their neighbours' counts and shares take in part of that weight.", "The empty d shell of Sr is projected on for the shares, and not for the counts.", "The d shell of Sr is wide enough to take in part of the neighbours' states, so its weight at the Fermi level can be too high.", "These states are calculated without spin–orbit coupling, which would split Sb 5p."], "caution": "The crystal's structure or ground state is in some doubt; see the notes after the results.", "structure": {"cell": {"a": 8.501, "b": 5.759, "c": 7.354, "beta": 92.59}, "sites": [["Sr", "2a", 0, 0, 0], ["V", "4i", 0.3732, 0, 0.723], ["Sb", "2c", 0, 0, 0.5], ["O", "4i", 0.2358, 0, 0.5433], ["O", "4i", 0.2912, 0, 0.922], ["O", "8j", 0.0164, 0.2412, 0.2953]], "relaxed_in": "r²SCAN+U (U = 1 eV on V)", "starting_structure": "a calculated one from the Alexandria database"}, "values": {"filled_shells": {"V 3d": {"electrons_per_atom": 3.0, "centre_eV": -5.8, "lower_mark_eV": -7.5, "upper_mark_eV": -2.8}, "Sb 5s": {"electrons_per_atom": 0.9, "centre_eV": -9.01, "lower_mark_eV": -10.9, "upper_mark_eV": -0.1}, "Sb 5p": {"electrons_per_atom": 1.1, "centre_eV": -7.74, "lower_mark_eV": -8.0, "upper_mark_eV": -6.1}, "O 2p": {"electrons_per_atom": 4.9, "centre_eV": -5.17, "lower_mark_eV": -7.4, "upper_mark_eV": -3.8}}, "states_at_the_fermi_level_per_eV_per_atom": 0.22, "mean_states_per_eV_per_atom_in_ranges_from_the_fermi_level": {"−1.5 to 0 eV": 0.056, "−0.3 to 0 eV": 0.28, "0 to 0.3 eV": 0.19, "0 to 1.5 eV": 0.44}, "shares_at_the_fermi_level_percent": {"V 3d": 43, "O 2p": 24, "Sb 5s": 22, "Sr 4d": 1, "Sb 5p": 1, "the rest": 10}, "states_at_the_fermi_level_per_eV_per_atom_of_its_element": {"Sr 4d": 0.018, "V 3d": 0.57, "Sb 5s": 0.57, "Sb 5p": 0.015, "O 2p": 0.081}}, "ground_state": {"method": "r²SCAN+U", "program": "our DFT code", "energy_above_hull_meV_per_atom": 86, "magnetic_order": "none"}, "notes_on_the_results": {"notes": ["Within 1.5 eV of the Fermi level the density of states, per eV and atom and averaged over about 0.1 eV, is highest (1.33) at +1.10 eV. It stays above half of that from +0.83 to +1.23 eV. Unaveraged, it is under 0.002, as in a gap or a very light band, from about −3.28 to −0.28 eV.", "The remaining notes are on the crystal's structure and ground state.", "The ground state's Fermi level lies about 0.3 eV above a gap of about 3.0 eV, with 1 electron between them for every 12 atoms.", "The crystal comes out as a metal with its U, which suits insulators: a U favours moments, and an order of charges or orbitals that would open a gap can be missed."]}, "run_times": {"this_property": ["Our DFT code, r²SCAN+U single point with density of states, 2 runs (12 atoms, 320 k-points, 1,764-point k-mesh for the density of states): 37 to 40 s each on 16 vCPUs (AMD EPYC).", "Of these, the runs added for the analysis of the shells (methods run: r²SCAN+U) used 9.9 vCPU-minutes.", "Of these, the runs added for the analysis of the Fermi level (methods run: r²SCAN+U) used 11 vCPU-minutes.", "A calculation may also rest on runs that weren't added for it."]}}